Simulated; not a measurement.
{"formula": "SrTiIrO6", "space_group": "P312", "property": "magnetocrystalline anisotropy and orbital moments", "method": {"name": "r²SCAN with spin–orbit coupling, in the projected form, by second variation", "program": "dft", "known_error": "Our tests hardly cover such a crystal, and so don't give its error. r²SCAN has no unique form for spins that can tilt. On 60 random magnets with small cells, in the DFT code but with older PAW data and coarser k-meshes, the spin–orbit part in its multicollinear form, which we trust less, differed from the projected form's by a median of 21%, and had the other sign for 6. In the projected form, second variation came within 10% of self-consistent runs for 56 of the 58 of those that had both."}, "notes": ["These values belong to the calculated collinear order, which may well not be the real one, and another order would have others.", "With so heavy an element, second variation can be a third off a self-consistent result.", "With 4d and 5d ions we have set three insulators against measurements, whose sizes are uncertain by a factor of two or three. For SrRu₂O₆ and NaOsO₃ r²SCAN gave the measured easy axis, but a smaller size, by up to about five times, or fifteen with canting left out. For (NH₄)₂ReF₆, with rubidium standing in for its ammonium, it gave about twice the size that a powder's susceptibility suggests, and the other sign.", "The anisotropy is for 0 K, and includes the dipolar energy. We haven't tested the orbital moments against measurements.", "The remaining notes are on the crystal's structure and ground state.", "With spin–orbit coupling a gap in r²SCAN is usually too narrow, so it needn't be nearer the real one than the gap without.", "The magnetic orders were compared without spin–orbit coupling, which is strong on Ir, and can change which is lowest.", "r²SCAN can choose the wrong magnetic order, or give one to a crystal that really has none."], "caution": "The crystal's structure or ground state is in some doubt; see the notes after the results.", "structure": {"cell": {"a": 5.158, "c": 5.371}, "sites": [["Sr", "1a", 0, 0, 0], ["Ti", "1d", "1/3", "2/3", 0.5], ["Ir", "1f", "2/3", "1/3", 0.5], ["O", "6l", 0.3787, 0.0051, 0.6996]], "relaxed_in": "r²SCAN", "starting_structure": "a calculated one from the Alexandria database"}, "values": {"anisotropy_constant_MJ_per_m3": 5.95, "anisotropy_energy_meV_per_magnetic_atom": 4.6, "easy_axis": "[−0.14 0 1]", "hard_axis": "[120]", "direction_is_clear_of_the_known_error": null, "orbital_moments_μB": {"spins along [−0.14 0 1]": {"Ir": -0.028, "O": 0.014}, "spins along [1 0 0.13]": {"Ir": -0.018, "O": 0.011}}}, "ground_state": {"method": "r²SCAN", "program": "dft", "energy_above_hull_meV_per_atom": 39, "magnetic_order": "antiferromagnetic", "kind_of_order_is_decided_in_this_method": null}, "notes_on_the_results": {"notes": ["In the calculated order, spins are opposed in 2/3 of the Ir–Ir pairs at 5.16 Å and in all at 5.37 Å. The real crystal's pattern can be another.", "These values may be far off, even in sign, since it is an insulator whose Ir has a d orbital of the minority spin that is 51% full.", "Spin–orbit coupling is added to the collinear state by second variation. In r²SCAN the spin moments within atomic spheres are Ir ±1.15, O ±0.17 μB. Without spin–orbit coupling, and on a rough k-mesh, the gap is about 0.9 eV.", "The easiest direction comes out as [−0.14 0 1]. Spins along [1 0 0.13] cost 4.60 meV per magnetic atom more, and along [120], the hardest, 5.04. The barrier between the first two is K = 5.95 MJ/m³. The order has less symmetry than the crystal, and this is for the domain whose spins are reversed by the shortest step along [110] and kept by that along a.", "In meV per magnetic atom, the energy along [1 0 0.13] less that along [−0.14 0 1] is made of +4.61 from spin–orbit coupling in second variation and −0.01 from the dipolar fields between the atoms (without a sample's shape). Half the change in each element's spin–orbit energy is Sr −0.04, Ti +0.14, Ir +4.86, O +0.24. That splits what two elements cause together equally between them, and would add up to the first part if second order were exact.", "Orbital moments are means over a site's atoms, projected on orthogonalised (Löwdin) atomic orbitals, in second variation, and positive where parallel to the atom's spin.", "The dipolar part is summed over the spin density of the run without spin–orbit coupling. It leaves out each atom's field on itself, taking an atom to be all the points that lie nearest to it.", "In its projected form, r²SCAN sees the spin density only along the direction that is being tested, so a tilt of the spins away from that direction has no exchange field.", "The finest k-mesh has 600 points, with a smearing of 0.05 eV. The directions are compared by their free energies at that smearing. The PAW data and the cutoff, of 627 eV, are the defaults of the DFT code.", "The remaining notes are on the crystal's structure and ground state.", "The magnetic order is undecided, since the states that were compared may fill their orbitals differently.", "Without a U, the gap in r²SCAN of a compound with moments on an open d shell can be several times too narrow.", "Whether the kind of magnetic order is decided isn't given."]}, "run_times": {"this_property": ["r²SCAN single point (18 atoms, 75 k-points, spin-polarised): 42 s on 4 vCPUs (Intel Xeon).", "NumPy and SciPy, dipolar sum over the spin density: 14 s on 4 vCPUs (Intel Xeon).", "r²SCAN single point with force-theorem magnetic anisotropy, continued from the converged state (18 atoms, 75 k-points, 600-point k-mesh for the non-self-consistent bands, spin-polarised): 9.5 min on 4 vCPUs (Intel Xeon).", "Together these used 42 vCPU-minutes."]}}